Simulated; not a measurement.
{"reaction": "[AlMeCl2]2 → 2 AlMeCl2", "what": "Splitting the dimer of dichloro(methyl)aluminium, in the gas", "ligands": {"Me": "methyl"}, "about": "Each species is calculated as one uncharged molecule in vacuum, in its lowest form found, whatever its form in a real solid, liquid or vapour. Molecules are chosen to fill series, and some have never been made.", "series": ["Splitting the dimer of MMeCl2, in the gas", "Splitting the dimer of AlCl2Z, in the gas"], "method": {"program": "The DFT code, in Gaussian basis sets, with all electrons and scalar relativity (X2C).", "structures": "Shapes, conformers and spins were searched with the learned potential OrbMol-v2. The lowest few of each spin were then relaxed in PBE0-D3(BJ), which also gave the harmonic vibrations. That used x2c-TZVPPall on C and H, and the energies' basis on other atoms.", "energies": "Single points on those structures, each with a search for lower electronic states, in x2c-TZVPPall (quadruple zeta from K on) with added diffuse functions, and with no counterpoise correction. Open shells are unrestricted, and so is a singlet where that lowers it. Each species has the spin that is lowest in ωB97M-V, which is the main method. ωB97M(2) is a double hybrid.", "CCSD(T)": "On restricted Hartree–Fock orbitals, in x2c-TZVPPall, plus MP2's change on going to x2c-QZVPPall with added diffuse functions. Hf to Hg instead have cc-pwCVTZ-PP and cc-pwCVQZ-PP, with core potentials. The valence is correlated, with any shells just under it, and the rest is frozen. It isn't extrapolated to a complete basis.", "thermal_terms": "An ideal gas at 1 bar, of rigid rotors with PBE0-D3(BJ)'s unscaled harmonic vibrations. The entropy of modes under about 100 cm⁻¹ is damped by Grimme's formula. Only one conformer counts, so entropies and free energies of floppy molecules are rough. All the methods share these terms, and the spin–orbit shift.", "charges_and_bond_orders": "Intrinsic charges and spin populations come from the DFT code's own form of intrinsic atomic orbitals, and bond orders are Wiberg–Mayer indices in similar orbitals.", "spin_orbit_coupling": "Only degenerate radicals' first-order lowering is counted, from their PBE0 orbitals, or for a free atom from the DFT code's built-in PBE atom."}, "check_against_measurements": "On 20 measured enthalpies of splitting dimers (halides of Li, Na, K, Al, Ga, In, Sn and Fe, and Al2Me6), ωB97M-V is off by a mean of 5 kJ/mol (3.1%), and passes the marks that were set beforehand. Its changes between like molecules are 14% off, and 28 of the 28 clear ones have the right sign. The other methods' mean errors are PBE0-D3(BJ) 3.7%, r²SCAN-D4 3.7%, ωB97M(2) 2.9%, CCSD(T) 1.5% on 12. CCSD(T)'s leaves out 2 cases with a free Cu atom or opposed spins, withheld by a rule made after this check showed that such values can be far off.", "check_of_the_search": "Of 139 random reactions that were searched again, with 2.5 times the effort and other random starts, 0 of 263 species and 2 of 32 saddles came out over 4 kJ/mol lower. The largest fall in a barrier was 41 kJ/mol (13%). The reaction enthalpies moved by a mean of 0.1 kJ/mol (0.04%). That leaves out 1 whose repeat hadn't ended.", "products_less_reactants": {"enthalpy_at_298_K_kJ_per_mol": {"ωB97M-V": 128.0, "PBE0-D3(BJ)": 132.6, "r²SCAN-D4": 129.4, "ωB97M(2)": 125.4, "CCSD(T)": 125.5}, "agreement": "The 5 values agree on its sign. They span 7 kJ/mol, or 6% of ωB97M-V's.", "its_parts_kJ_per_mol": {"ωB97M-V electronic energy": 132.9, "spin–orbit shift": 0.0, "PBE0-D3(BJ) zero-point energy": -4.7, "heating to 298 K": -0.2}, "PBE0-D3(BJ)_entropy_at_298_K_J_per_mol_K": 193, "ωB97M-V_Gibbs_energy_at_1_bar_kJ_per_mol": {"298 K": 70, "500 K": 30, "700 K": -9}, "D3(BJ)_dispersion's_part_of_PBE0's_value_kJ_per_mol": 19.2}, "ceilings_on_the_rate": {"method": "A rough ceiling, as no path was searched: the equilibrium constant, times the rate at which the two products would rejoin if every collision of hard spheres 5 Å across did so, and at most kT/h. A barrier to rejoining, a change of spin or the need to line up makes the real rate lower, perhaps by powers of ten. It's the forward rate alone, in the high-pressure limit, so a small molecule at a reactor's pressure can be far slower, and a surface far faster. The rates aren't checked against measurements, and an error of 10 kJ/mol changes one 8-fold at 300 °C. The methods share their entropies, whose error can be tenfold too, and isn't in the spread.", "200 °C": {"log10_of_the_rate_per_s": {"ωB97M-V": 5.5, "PBE0-D3(BJ)": 5.0, "r²SCAN-D4": 5.3, "ωB97M(2)": 5.8, "CCSD(T)": 5.7}, "spread_across_methods_in_powers_of_ten": 0.8, "in_ωB97M-V": {"set_by": "the products' parting", "ΔH_kJ_per_mol": 125, "log10_of_the_prefactor_of_exp(−ΔH/RT)_per_s": 19.3}}, "300 °C": {"log10_of_the_rate_per_s": {"ωB97M-V": 7.9, "PBE0-D3(BJ)": 7.5, "r²SCAN-D4": 7.8, "ωB97M(2)": 8.1, "CCSD(T)": 8.1}, "spread_across_methods_in_powers_of_ten": 0.7, "in_ωB97M-V": {"set_by": "the products' parting", "ΔH_kJ_per_mol": 123, "log10_of_the_prefactor_of_exp(−ΔH/RT)_per_s": 19.2}}, "400 °C": {"log10_of_the_rate_per_s": {"ωB97M-V": 9.6, "PBE0-D3(BJ)": 9.2, "r²SCAN-D4": 9.5, "ωB97M(2)": 9.8, "CCSD(T)": 9.8}, "spread_across_methods_in_powers_of_ten": 0.6, "in_ωB97M-V": {"set_by": "the products' parting", "ΔH_kJ_per_mol": 122, "log10_of_the_prefactor_of_exp(−ΔH/RT)_per_s": 19.0}}}, "species": [{"species": "[AlMeCl2]2", "name": "dichloro(methyl)aluminium dimer", "formula": "C2H6Al2Cl4", "spin": "singlet", "starts_relaxed": {"by the learned potential": 64, "by DFT, until clearly higher": 3}, "in_PBE0-D3(BJ)": {"bonds_to_the_centre": [{"ligand": "Me", "count": 2, "distances_Å": {"Al–C": 1.925}, "bond_order": 0.83, "relaxed_force_constant_N_per_m": 252, "ligand's_intrinsic_charge_e": -0.35}, {"ligand": "Cl", "count": 2, "binds": "bridging", "distances_Å": {"Al–Cl": [2.289, 2.289]}, "sum_of_those_bonds'_orders": 1.08, "ligand's_intrinsic_charge_e": -0.26}, {"ligand": "Cl", "count": 2, "distances_Å": {"Al–Cl": 2.099}, "bond_order": 0.92, "relaxed_force_constant_N_per_m": 247, "ligand's_intrinsic_charge_e": -0.38}], "angles_degrees": {"C–Al–Cl": [111, 124], "Cl–Al–Cl": [91, 107]}, "distance_between_the_centres_Å": 3.208, "bond_order_between_the_centres": 0.04, "centre's_charge_e": {"intrinsic": 0.99, "Bader": 2.37}, "dipole_moment_D": 0.07, "highest_filled_level_eV": -8.65, "orbital_gap_eV": 7.99, "zero_point_energy_kJ_per_mol": 208.0, "entropy_at_298_K_J_per_mol_K": 493, "strongest_harmonic_infrared_bands_[cm⁻¹,km/mol]": [[326, 134], [490, 214], [684, 149], [695, 96], [710, 183]], "atoms_Å": "Al 0.000 0.000 0.000; C 1.193 0.256 1.489; H 0.881 -0.341 2.349; H 2.212 -0.037 1.225; H 1.219 1.304 1.794; Cl -0.261 -2.224 -0.475; Cl 0.171 1.009 -1.833; Al -2.463 -2.052 0.127; C -3.617 -2.261 -1.399; H -3.285 -1.634 -2.229; H -4.644 -1.981 -1.152; H -3.630 -3.299 -1.739; Cl -2.189 0.159 0.653; Cl -2.694 -3.095 1.933"}}, {"species": "AlMeCl2", "name": "dichloro(methyl)aluminium", "formula": "CH3AlCl2", "spin": "singlet", "starts_relaxed": {"by the learned potential": 24, "by DFT, until clearly higher": 3}, "in_PBE0-D3(BJ)": {"bonds_to_the_centre": [{"ligand": "Me", "count": 1, "distances_Å": {"Al–C": 1.927}, "bond_order": 0.84, "relaxed_force_constant_N_per_m": 249, "ligand's_intrinsic_charge_e": -0.35}, {"ligand": "Cl", "count": 2, "distances_Å": {"Al–Cl": 2.09}, "bond_order": 0.95, "relaxed_force_constant_N_per_m": 259, "ligand's_intrinsic_charge_e": -0.37}], "angles_degrees": {"C–Al–Cl": [121, 122], "Cl–Al–Cl": [116]}, "centre's_charge_e": {"intrinsic": 1.09, "Bader": 2.35}, "dipole_moment_D": 2.06, "highest_filled_level_eV": -8.89, "orbital_gap_eV": 7.95, "zero_point_energy_kJ_per_mol": 101.7, "entropy_at_298_K_J_per_mol_K": 343, "strongest_harmonic_infrared_bands_[cm⁻¹,km/mol]": [[421, 20], [569, 106], [664, 36], [701, 89], [720, 125]], "atoms_Å": "Al 0.000 0.000 0.000; C -1.059 0.596 1.495; H -0.999 -0.094 2.337; H -2.108 0.681 1.201; H -0.736 1.586 1.824; Cl 0.456 1.287 -1.582; Cl 0.739 -1.949 -0.143"}}], "notes_on_the_results": {"remarks": ["The dimer is bridged by 2 Cl."]}, "run_times": ["search over shapes, conformers and spins, with the learned potential OrbMol-v2, 2 runs (7 to 14 atoms): 22 to 103 s each on 4 vCPUs (AMD EPYC).", "PBE0-D3(BJ) relaxations and vibrations, in the DFT code (14 atoms): 303 s on 8 vCPUs (AMD EPYC).", "single points in four functionals, with PBE0's charges and bond orders, in the DFT code (14 atoms): 97 s on 8 vCPUs (AMD EPYC).", "PBE0-D3(BJ) relaxations and vibrations, in the DFT code (7 atoms): 74 s on 4 vCPUs (AMD EPYC).", "single points in four functionals, with PBE0's charges and bond orders, in the DFT code (7 atoms): 30 s on 4 vCPUs (AMD EPYC).", "CCSD(T) in a triple-zeta basis, and MP2 in a quadruple-zeta one, in the DFT code (14 atoms): 267 s on 16 vCPUs (Intel Xeon).", "CCSD(T) in a triple-zeta basis, and MP2 in a quadruple-zeta one, in the DFT code (7 atoms): 20 s on 8 vCPUs (AMD EPYC)."]}